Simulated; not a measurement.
{"formula": "Tb3NiSi2", "space_group": "Pnma", "property": "plasma frequency and Fermi velocity", "method": {"name": "r²SCAN", "program": "Our DFT code and BoltzTraP2 26.3.1", "known_error": "In our tests on 28 metals, its plasma frequencies missed the measured ones by 13% in the median and were mostly too high, most of all in the magnets Fe and FeSn, at 1.7 and 2.6 times the measured."}, "notes": ["BoltzTraP2 interpolated the bands from 192 irreducible k-points. The sums over the Fermi surface are at 300 K, without spin–orbit coupling. The plasma frequency is Drude's, unscreened. All electrons are taken to have one mean free path λ, which isn't calculated. Correlations that make electrons heavier are left out.", "These are the figures of the magnetic order that is given, and can change much with that order.", "The remaining notes are on the crystal's structure and ground state.", "Tb is calculated as trivalent, with its 4f electrons held in the core, so their moment and levels are left out. Its PAW file is pslibrary's, regenerated with an added f projector that was set by agreement with VASP."], "caution": "The crystal's structure or ground state is in some doubt; see the notes after the results.", "values": {"plasma_frequency_eV": 1.39, "rms_fermi_velocity_1e5_m_per_s": 2.07, "resistivity_times_mean_free_path_1e-16_ohm_m2": 57.6, "lowest_plasma_frequency_eV": 1.16, "highest_plasma_frequency_eV": 1.73, "resistivity_times_mean_free_path_along_best_axis_1e-16_ohm_m2": 37.7, "resistivity_times_mean_free_path_along_worst_axis_1e-16_ohm_m2": 83.7, "spin_polarisation_of_current_percent": 8}, "structure": {"cell": {"a": 11.323, "b": 4.119, "c": 11.301}, "sites": [["Tb", "4c", 0.0598, 0.25, 0.1251], ["Tb", "4c", 0.2149, 0.25, 0.8034], ["Tb", "4c", 0.3823, 0.25, 0.0576], ["Ni", "4c", 0.1285, 0.25, 0.3652], ["Si", "4c", 0.3021, 0.25, 0.493], ["Si", "4c", 0.4741, 0.25, 0.8137]], "relaxed_in": "r²SCAN", "starting_structure": "a calculated one from the Materials Project"}, "ground_state": {"method": "r²SCAN", "program": "our DFT code", "energy_above_hull_meV_per_atom": 0, "magnetic_order_without_4f_moments": "ferromagnetic", "kind_of_order_is_decided_in_this_method": false}, "notes_on_the_results": {"notes": ["The plasma frequency is 1.73 eV along b, 1.19 along a and 1.16 along c, with a root mean square of 1.39.", "The resistivity times λ is 37.7 × 10⁻¹⁶ Ω m² along b, 73.6 along a and 83.7 along c, with a harmonic mean of 57.6.", "The mean plasma frequency is 1.02 eV for the majority spin and 0.94 eV for the minority spin, which add in squares. In these sums the two spins have 0.24 and 0.14 states per eV and atom, with root-mean-square velocities of 1.92 and 2.29 × 10⁵ m/s. With one relaxation time, the current's spin polarisation is 8%, in favour of the majority spin.", "The remaining notes are on the crystal's structure and ground state.", "The magnetic order is undecided, since a rougher run with opposed spins, which are slight within the atomic spheres, ended near or below parallel spins and wasn't followed up. DFT often gives a metal weak moments, outside its 4f shells, that the real one lacks, so this one's may not be real. In the real crystal, ordered 4f spins can induce such weak moments, and set their order."]}, "run_times": {"this_property": ["Our DFT code, r²SCAN single point with band energies, 5 runs (24 atoms, 192 k-points, spin-polarised): from 75 s (bands at 36 k-points) to 2.9 min (bands at 320 k-points) on 16 vCPUs (AMD EPYC), summing to 10 min.", "BoltzTraP2, band interpolation and Boltzmann transport, 3 runs (24 atoms): from 5 s (29 bands, 36 irreducible k-points) to 7 s (31 bands, 192 irreducible k-points) on 4 vCPUs (AMD EPYC), summing to 17 s.", "Together these used 2.8 vCPU-hours."]}}